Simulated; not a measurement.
{"material": "amorphous Ga₀.₈Al₀.₂O₁.₅ on monolayer MoTe₂", "family": "amorphous insulators on monolayer channels", "design": {"channel": "MoTe2", "host": "Ga", "guest": "Al", "share": 0.2, "nitrogen": 0}, "what": "one periodic stack of amorphous Ga₀.₈Al₀.₂O₁.₅ and monolayer MoTe₂, with two interfaces", "formula": "Al14Ga56Mo12H8O109Te24", "method": "A stack is periodic, with one perfect trigonal prismatic sheet of 12 formula units between the two faces of a film of the insulator. The film was melted and quenched alone by the learned potential PET-MAD, with every mass set to 25 u, and four hydrogens on each face, which extra anions balance (two H₂O in an oxide). Restraints kept it within 21 Å, the anions apart, and each hydrogen on an anion near its face. That potential, with D3's dispersion, laid the sheet on the film and set the stack's height. Then r²SCAN+rVV10 relaxed its atoms for up to about eight steps at Γ, and r²SCAN at one other k-point lined up the sheet and the film's middle by the potentials at their atoms. The insulator's edges are medians over 6 cells of the glass alone, which PET-MAD quenched and r²SCAN relaxed. They are from PBE0 with 1/ε∞ of exact exchange, in one snapshot of PET-MAD's zero-point and 300 K vibrations. The sheet is cut from the 2H crystal, as r²SCAN+rVV10 relaxes that. Its edges are the free sheet's in HSE06, each moved as spin–orbit coupling moves r²SCAN's. The code is our DFT code, but for the crystal, the spin–orbit shifts and the glass's ε∞, which are VASP's.", "check_against_measurements": {"summary": "This method failed its check, against 20 barriers for holes by photoemission on MoS₂ and WS₂ of one or more layers. A change of insulator was 1.31 eV off (root mean square), where 0.5 was allowed and predicting no change gives 1.28. The values were 1.0 eV off, and the worst, one each of TiO₂ and ZnO, 2.5 eV. Three changes of channel on silica were 0.95 eV off, against 0.57. Six conduction edges by internal photoemission were from 0.4 eV too low to 1.4 eV too high. These figures are from before hydrogen was tethered to the anions in the melt. The channel's gap, which the barrier for electrons subtracts, is unchecked, as are the density, the permittivity and the bonds.", "properties": {}}, "caveats": ["The barriers rest on the dipoles of the film's faces, which the potential and the assumed amount of hydrogen set, and the standard errors leave that out. The potential feels no long-range field, and nothing keeps a film unpolarised. So a stack's barriers are for the film's middle, between faces whose own can differ by 2 eV. An insulator that is grown on a sheet may meet it quite differently, and its screening of the sheet's gap isn't included.", "A stack has a gap if r²SCAN gives it over 0.3 eV at its one k-point. The others are averaged in, and the mean is unsound if they are the majority.", "By our own rule, a cell is partly crystallised if its cations' strongest Bragg peak is over half a perfect crystal's. Glassy ones have 0.15 to 0.4 of it, and some lie between.", "The hybrid's gaps of these glasses can miss those of real films by about 2 eV either way. Silica's is 9.9 eV against a measured 8.9 (Afanas'ev and Stesmans, 2000).", "The quick quench leaves defects in some films, such as molecules of water, or silicon with under four anions."], "this_stack": {"electron_barrier_ev": 0.705, "hole_barrier_ev": 2.934, "r2scan_gap_at_one_k_point_ev": 1.505}, "mean_of_all_stacks": {"electron_barrier_ev": -0.2, "hole_barrier_ev": 3.839, "percent_with_a_gap": 93.75}, "partly_crystallised": false, "strongest_bragg_peak_of_the_cations": 0.117, "closest_pair_across_without_hydrogen": {"atoms": "Te–Ga", "angstrom": 2.9}, "hydrogens_on_no_anion": 0, "quench_ps": 15.3, "structure_from_learned_potential": {"lattice_angstrom": [[12.271, 0.0, 0.0], [-6.135, 10.627, 0.0], [0.0, 0.0, 25.657]], "sites_fractional": [["Mo", 0.1855, 0.6941, 0.0564], ["Te", 0.8524, 0.3628, 0.9855], ["Te", 0.8539, 0.3623, 0.1266], ["Mo", 0.3526, 0.0287, 0.057], ["Te", 0.0187, 0.6942, 0.9866], ["Te", 0.0194, 0.6955, 0.1264], ["Mo", 0.1858, 0.1943, 0.0559], ["Te", 0.8531, 0.8607, 0.9855], ["Te", 0.8529, 0.8627, 0.126], ["Mo", 0.3505, 0.5273, 0.0556], ["Te", 0.0201, 0.195, 0.985], ["Te", 0.0191, 0.1951, 0.125], ["Mo", 0.5191, 0.8632, 0.0553], ["Te", 0.1854, 0.5285, 0.9851], ["Te", 0.1839, 0.5262, 0.1255], ["Mo", 0.5193, 0.3639, 0.0574], ["Te", 0.1869, 0.0279, 0.986], ["Te", 0.1859, 0.0289, 0.1265], ["Mo", 0.6866, 0.6957, 0.056], ["Te", 0.3521, 0.3609, 0.9864], ["Te", 0.3506, 0.3613, 0.1263], ["Mo", 0.853, 0.0282, 0.0548], ["Te", 0.5186, 0.6945, 0.9854], ["Te", 0.5175, 0.6957, 0.1237], ["Mo", 0.6878, 0.1969, 0.0566], ["Te", 0.3508, 0.8607, 0.9869], ["Te", 0.3525, 0.8612, 0.1263], ["Mo", 0.8524, 0.5281, 0.0567], ["Te", 0.5214, 0.1988, 0.9885], ["Te", 0.52, 0.1963, 0.1271], ["Mo", 0.0197, 0.8623, 0.0562], ["Te", 0.6865, 0.5286, 0.9868], ["Te", 0.6865, 0.5299, 0.1271], ["Mo", 0.0188, 0.3618, 0.055], ["Te", 0.686, 0.03, 0.9853], ["Te", 0.687, 0.0285, 0.1247], ["O", 0.3749, 0.9061, 0.7059], ["Ga", 0.7737, 0.2913, 0.4791], ["O", 0.8296, 0.0536, 0.6128], ["O", 0.8216, 0.288, 0.6313], ["Ga", 0.3911, 0.3665, 0.8172], ["O", 0.1633, 0.8011, 0.5625], ["O", 0.8157, 0.4836, 0.4572], ["O", 0.4098, 0.7263, 0.661], ["Ga", 0.5311, 0.2994, 0.3411], ["Ga", 0.5086, 0.4571, 0.2762], ["O", 0.1907, 0.7053, 0.7699], ["Ga", 0.4033, 0.1158, 0.8281], ["Ga", 0.2687, 0.0913, 0.4551], ["Ga", 0.1723, 0.1273, 0.7691], ["Ga", 0.9283, 0.1467, 0.5118], ["O", 0.8433, 0.8133, 0.2709], ["O", 0.2373, 0.9793, 0.6421], ["Ga", 0.7297, 0.203, 0.3466], ["O", 0.8571, 0.7726, 0.8244], ["Al", 0.6221, 0.0342, 0.4481], ["Ga", 0.8693, 0.686, 0.6891], ["Ga", 0.0327, 0.6747, 0.6031], ["O", 0.2492, 0.8303, 0.4023], ["O", 0.1446, 0.3789, 0.3903], ["O", 0.4631, 0.4918, 0.5492], ["O", 0.632, 0.8971, 0.6951], ["O", 0.0726, 0.223, 0.5472], ["O", 0.6368, 0.3069, 0.5072], ["O", 0.1255, 0.6354, 0.6565], ["O", 0.3043, 0.7978, 0.8542], ["Ga", 0.2504, 0.598, 0.6426], ["O", 0.8022, 0.1871, 0.5254], ["Ga", 0.4244, 0.4173, 0.4754], ["Ga", 0.7309, 0.4766, 0.6209], ["O", 0.4823, 0.7471, 0.3129], ["O", 0.9423, 0.3717, 0.4512], ["O", 0.5403, 0.0155, 0.2315], ["O", 0.7021, 0.565, 0.6764], ["O", 0.1818, 0.6536, 0.3143], ["Al", 0.9673, 0.3905, 0.8104], ["Ga", 0.0638, 0.6096, 0.7234], ["Al", 0.1528, 0.6758, 0.8367], ["Ga", 0.9965, 0.9209, 0.5037], ["O", 0.7725, 0.9686, 0.7982], ["Ga", 0.2124, 0.0462, 0.3254], ["Ga", 0.393, 0.9851, 0.3768], ["Ga", 0.6375, 0.4115, 0.827], ["Ga", 0.4954, 0.6884, 0.2442], ["Ga", 0.7363, 0.1315, 0.5983], ["O", 0.0588, 0.5191, 0.8481], ["O", 0.8117, 0.6472, 0.3647], ["O", 0.9715, 0.4393, 0.7429], ["O", 0.5742, 0.0356, 0.7873], ["Ga", 0.4189, 0.247, 0.6325], ["O", 0.1481, 0.1552, 0.3482], ["Al", 0.8997, 0.6619, 0.8125], ["Ga", 0.3468, 0.7681, 0.2936], ["O", 0.3027, 0.1905, 0.8209], ["O", 0.8008, 0.508, 0.8322], ["O", 0.5373, 0.423, 0.7756], ["O", 0.8919, 0.5579, 0.6409], ["O", 0.5767, 0.239, 0.8274], ["O", 0.8758, 0.7903, 0.468], ["Ga", 0.4462, 0.0629, 0.2691], ["Ga", 0.5509, 0.4927, 0.7111], ["O", 0.6011, 0.0755, 0.646], ["O", 0.5525, 0.6427, 0.7224], ["Ga", 0.2039, 0.4058, 0.7739], ["O", 0.4079, 0.1444, 0.5767], ["O", 0.3021, 0.4786, 0.3107], ["Ga", 0.1165, 0.1263, 0.5832], ["O", 0.7123, 0.959, 0.4415], ["O", 0.6944, 0.7547, 0.6149], ["O", 0.2545, 0.532, 0.7253], ["O", 0.0786, 0.8646, 0.3363], ["O", 0.2863, 0.4709, 0.6299], ["O", 0.2573, 0.603, 0.5688], ["O", 0.6576, 0.7482, 0.4008], ["Ga", 0.2049, 0.6907, 0.5298], ["Ga", 0.3577, 0.8578, 0.7776], ["Ga", 0.9482, 0.1309, 0.6639], ["Ga", 0.6236, 0.9288, 0.7646], ["O", 0.8039, 0.3887, 0.3428], ["O", 0.3921, 0.9166, 0.5929], ["O", 0.711, 0.2748, 0.7314], ["O", 0.0492, 0.305, 0.8034], ["O", 0.3763, 0.7977, 0.5027], ["O", 0.1217, 0.9929, 0.552], ["O", 0.3262, 0.015, 0.4981], ["O", 0.9917, 0.6026, 0.3952], ["Ga", 0.9994, 0.5449, 0.4648], ["O", 0.3843, 0.4455, 0.4049], ["O", 0.3202, 0.0843, 0.3848], ["Ga", 0.1936, 0.5204, 0.2776], ["O", 0.8725, 0.9725, 0.5212], ["O", 0.6058, 0.3762, 0.2733], ["Al", 0.9199, 0.26, 0.2765], ["O", 0.5424, 0.153, 0.3338], ["O", 0.178, 0.606, 0.4609], ["O", 0.0444, 0.7305, 0.8512], ["Ga", 0.0192, 0.0728, 0.3985], ["Ga", 0.7659, 0.397, 0.2727], ["Al", 0.6746, 0.1946, 0.7922], ["Ga", 0.267, 0.3365, 0.3544], ["O", 0.6034, 0.3207, 0.6287], ["O", 0.076, 0.2873, 0.6722], ["O", 0.6516, 0.8491, 0.235], ["O", 0.6854, 0.018, 0.3301], ["O", 0.5517, 0.0657, 0.5018], ["O", 0.159, 0.0028, 0.726], ["O", 0.7148, 0.546, 0.5577], ["O", 0.4347, 0.1651, 0.6946], ["O", 0.2441, 0.2893, 0.7422], ["O", 0.3245, 0.9916, 0.7813], ["O", 0.4312, 0.3887, 0.6681], ["Ga", 0.907, 0.1438, 0.7878], ["Al", 0.6908, 0.4704, 0.496], ["Ga", 0.6446, 0.5839, 0.3914], ["O", 0.9076, 0.238, 0.3446], ["O", 0.2589, 0.2269, 0.6187], ["O", 0.4632, 0.7866, 0.7786], ["O", 0.0224, 0.037, 0.6435], ["O", 0.513, 0.4024, 0.875], ["O", 0.7671, 0.2431, 0.2673], ["Al", 0.9838, 0.2945, 0.4043], ["O", 0.6034, 0.5312, 0.464], ["Ga", 0.6753, 0.0106, 0.2575], ["O", 0.9478, 0.6611, 0.7462], ["Ga", 0.307, 0.4834, 0.5603], ["O", 0.5644, 0.5791, 0.3286], ["Al", 0.4821, 0.9258, 0.5404], ["O", 0.5061, 0.553, 0.224], ["O", 0.8308, 0.8167, 0.7155], ["Ga", 0.6776, 0.7782, 0.6845], ["Ga", 0.3475, 0.7747, 0.4341], ["Ga", 0.2453, 0.3304, 0.6688], ["O", 0.018, 0.5827, 0.5352], ["O", 0.3589, 0.9154, 0.3096], ["O", 0.3706, 0.0264, 0.8885], ["O", 0.0051, 0.0594, 0.7874], ["O", 0.3709, 0.6491, 0.4084], ["O", 0.3261, 0.6616, 0.2362], ["Al", 0.4769, 0.1677, 0.5146], ["Ga", 0.4152, 0.666, 0.7281], ["O", 0.3955, 0.3174, 0.3179], ["O", 0.3984, 0.2516, 0.4768], ["Ga", 0.7432, 0.8222, 0.4653], ["Ga", 0.5987, 0.2061, 0.6772], ["Ga", 0.9022, 0.8069, 0.3367], ["Ga", 0.8671, 0.8909, 0.7824], ["O", 0.6356, 0.4218, 0.3858], ["Ga", 0.4761, 0.9032, 0.6535], ["O", 0.8576, 0.1515, 0.7199], ["O", 0.8594, 0.1059, 0.245], ["Al", 0.8191, 0.5091, 0.3858], ["O", 0.0994, 0.0286, 0.4477], ["O", 0.2733, 0.4232, 0.4932], ["Al", 0.3117, 0.0092, 0.7076], ["Ga", 0.1162, 0.7332, 0.3595], ["O", 0.8841, 0.9411, 0.3642], ["Al", 0.0895, 0.948, 0.6628], ["O", 0.309, 0.0831, 0.267], ["Ga", 0.8686, 0.3061, 0.6984], ["O", 0.0506, 0.3921, 0.254], ["Al", 0.277, 0.9701, 0.575], ["Ga", 0.7132, 0.9114, 0.372], ["O", 0.8765, 0.5382, 0.2391], ["Ga", 0.619, 0.6276, 0.5616], ["O", 0.6431, 0.7611, 0.5217], ["Ga", 0.4374, 0.6024, 0.3554], ["O", 0.8252, 0.2419, 0.8182], ["O", 0.7056, 0.1847, 0.4195], ["O", 0.9944, 0.7911, 0.6442], ["O", 0.3256, 0.465, 0.8242], ["O", 0.4907, 0.9334, 0.4093], ["Ga", 0.2433, 0.5006, 0.4389], ["O", 0.9636, 0.1602, 0.4381], ["Ga", 0.7378, 0.8992, 0.5732], ["O", 0.6201, 0.9482, 0.5687], ["H", 0.9563, 0.5409, 0.2372], ["H", 0.7209, 0.8351, 0.2472], ["H", 0.8397, 0.7467, 0.2496], ["H", 0.8976, 0.0536, 0.2454], ["H", 0.3242, 0.8742, 0.8741], ["H", 0.0753, 0.8192, 0.8552], ["H", 0.4423, 0.0676, 0.9112], ["H", 0.5324, 0.4822, 0.89]]}, "structure_after_r2scan": {"lattice_angstrom": [[12.271, 0.0, 0.0], [-6.135, 10.627, 0.0], [0.0, 0.0, 25.657]], "sites_fractional": [["Mo", 0.1886, 0.7009, 0.0606], ["Te", 0.8403, 0.3689, 0.9861], ["Te", 0.8432, 0.3693, 0.1322], ["Mo", 0.3276, 0.0217, 0.061], ["Te", 0.0092, 0.7014, 0.9952], ["Te", 0.009, 0.7029, 0.1247], ["Mo", 0.1895, 0.2015, 0.059], ["Te", 0.8418, 0.867, 0.9865], ["Te", 0.8456, 0.8727, 0.1321], ["Mo", 0.3259, 0.52, 0.0608], ["Te", 0.0098, 0.2022, 0.9932], ["Te", 0.0096, 0.2026, 0.1226], ["Mo", 0.5081, 0.8842, 0.0607], ["Te", 0.1764, 0.5361, 0.9866], ["Te", 0.17, 0.5316, 0.1322], ["Mo", 0.5085, 0.3851, 0.0618], ["Te", 0.1768, 0.0345, 0.9866], ["Te", 0.1742, 0.0358, 0.1329], ["Mo", 0.6903, 0.7034, 0.0612], ["Te", 0.3429, 0.3703, 0.9877], ["Te", 0.3384, 0.3658, 0.1336], ["Mo", 0.8296, 0.0222, 0.0582], ["Te", 0.5083, 0.7023, 0.9964], ["Te", 0.5066, 0.703, 0.123], ["Mo", 0.6895, 0.2036, 0.0601], ["Te", 0.3409, 0.8677, 0.9888], ["Te", 0.3402, 0.8682, 0.1337], ["Mo", 0.8287, 0.5219, 0.06], ["Te", 0.5087, 0.2051, 0.998], ["Te", 0.5088, 0.2026, 0.1262], ["Mo", 0.0095, 0.8828, 0.0594], ["Te", 0.6755, 0.5373, 0.9887], ["Te", 0.678, 0.5368, 0.1339], ["Mo", 0.0076, 0.3818, 0.0583], ["Te", 0.6736, 0.0361, 0.9868], ["Te", 0.6794, 0.0377, 0.1309], ["O", 0.3765, 0.9044, 0.7052], ["Ga", 0.7742, 0.2886, 0.4778], ["O", 0.8326, 0.0517, 0.6111], ["O", 0.822, 0.2847, 0.6301], ["Ga", 0.3985, 0.3705, 0.8172], ["O", 0.1657, 0.7981, 0.5618], ["O", 0.8167, 0.4803, 0.4571], ["O", 0.413, 0.726, 0.6603], ["Ga", 0.5327, 0.3, 0.3404], ["Ga", 0.5116, 0.4582, 0.2752], ["O", 0.1958, 0.7075, 0.7695], ["Ga", 0.407, 0.1176, 0.8278], ["Ga", 0.2686, 0.0893, 0.4552], ["Ga", 0.176, 0.1265, 0.7679], ["Ga", 0.928, 0.1439, 0.5102], ["O", 0.8411, 0.8037, 0.2721], ["O", 0.2393, 0.9773, 0.6413], ["Ga", 0.7294, 0.2026, 0.3457], ["O", 0.8587, 0.7696, 0.8234], ["Al", 0.621, 0.0311, 0.4465], ["Ga", 0.8724, 0.6833, 0.6891], ["Ga", 0.0363, 0.6731, 0.6028], ["O", 0.2464, 0.8246, 0.4037], ["O", 0.1452, 0.3749, 0.3895], ["O", 0.4662, 0.4899, 0.5489], ["O", 0.6374, 0.896, 0.6944], ["O", 0.0733, 0.2178, 0.5448], ["O", 0.6369, 0.3031, 0.5063], ["O", 0.1295, 0.6358, 0.6562], ["O", 0.31, 0.801, 0.8535], ["Ga", 0.2527, 0.5945, 0.6434], ["O", 0.8033, 0.1851, 0.5244], ["Ga", 0.4252, 0.4139, 0.4752], ["Ga", 0.7342, 0.4738, 0.6202], ["O", 0.4827, 0.748, 0.3076], ["O", 0.943, 0.3684, 0.4504], ["O", 0.5359, 0.0057, 0.2346], ["O", 0.7053, 0.562, 0.6757], ["O", 0.1843, 0.6545, 0.3137], ["Al", 0.9713, 0.3895, 0.8091], ["Ga", 0.0696, 0.6095, 0.7235], ["Al", 0.1585, 0.6774, 0.8363], ["Ga", 0.9969, 0.9179, 0.5029], ["O", 0.7763, 0.9674, 0.7971], ["Ga", 0.2128, 0.0443, 0.325], ["Ga", 0.3875, 0.9782, 0.3781], ["Ga", 0.6426, 0.411, 0.8265], ["Ga", 0.4941, 0.6907, 0.236], ["Ga", 0.7373, 0.128, 0.5971], ["O", 0.0642, 0.5197, 0.8454], ["O", 0.8118, 0.6454, 0.3666], ["O", 0.9757, 0.4382, 0.7413], ["O", 0.5777, 0.0343, 0.7853], ["Ga", 0.422, 0.2444, 0.6312], ["O", 0.1501, 0.1535, 0.3478], ["Al", 0.9042, 0.6607, 0.8124], ["Ga", 0.3476, 0.7706, 0.2901], ["O", 0.3081, 0.1943, 0.8182], ["O", 0.806, 0.5058, 0.8311], ["O", 0.5431, 0.4236, 0.775], ["O", 0.8952, 0.5549, 0.6398], ["O", 0.5809, 0.2387, 0.8254], ["O", 0.876, 0.787, 0.4675], ["Ga", 0.4467, 0.0615, 0.2706], ["Ga", 0.5536, 0.4903, 0.7102], ["O", 0.6029, 0.072, 0.645], ["O", 0.5536, 0.6396, 0.7208], ["Ga", 0.2061, 0.4042, 0.7704], ["O", 0.4109, 0.1401, 0.5762], ["O", 0.3015, 0.4784, 0.31], ["Ga", 0.1197, 0.1243, 0.5813], ["O", 0.7123, 0.9573, 0.4411], ["O", 0.698, 0.7525, 0.6143], ["O", 0.2547, 0.534, 0.7233], ["O", 0.0796, 0.8625, 0.3364], ["O", 0.2999, 0.4752, 0.6301], ["O", 0.2559, 0.5984, 0.5694], ["O", 0.6595, 0.7479, 0.4002], ["Ga", 0.2064, 0.6864, 0.5291], ["Ga", 0.3632, 0.8597, 0.7775], ["Ga", 0.9532, 0.1327, 0.6613], ["Ga", 0.6273, 0.9269, 0.7637], ["O", 0.8035, 0.387, 0.3435], ["O", 0.3934, 0.9132, 0.5918], ["O", 0.7153, 0.2725, 0.7299], ["O", 0.0536, 0.3044, 0.8015], ["O", 0.3778, 0.7928, 0.5021], ["O", 0.1223, 0.9886, 0.5512], ["O", 0.3268, 0.012, 0.4973], ["O", 0.9926, 0.6003, 0.3948], ["Ga", 0.0021, 0.5416, 0.4635], ["O", 0.382, 0.4395, 0.4055], ["O", 0.3187, 0.0806, 0.3851], ["Ga", 0.1935, 0.5211, 0.2763], ["O", 0.8723, 0.969, 0.5195], ["O", 0.6089, 0.378, 0.2737], ["Al", 0.9192, 0.2596, 0.2754], ["O", 0.5438, 0.1533, 0.3336], ["O", 0.1813, 0.6009, 0.4598], ["O", 0.0484, 0.7296, 0.8512], ["Ga", 0.0212, 0.0719, 0.3975], ["Ga", 0.7701, 0.4007, 0.2731], ["Al", 0.678, 0.1933, 0.791], ["Ga", 0.2694, 0.336, 0.3531], ["O", 0.6063, 0.318, 0.6275], ["O", 0.0797, 0.2916, 0.6642], ["O", 0.6573, 0.8477, 0.2343], ["O", 0.6859, 0.0154, 0.3298], ["O", 0.5517, 0.0613, 0.5008], ["O", 0.1617, 0.0007, 0.7253], ["O", 0.7167, 0.5424, 0.5571], ["O", 0.4378, 0.1624, 0.6933], ["O", 0.2372, 0.2836, 0.7379], ["O", 0.3295, 0.9934, 0.7808], ["O", 0.4331, 0.3827, 0.6684], ["Ga", 0.9112, 0.1426, 0.787], ["Al", 0.6911, 0.4669, 0.4954], ["Ga", 0.6433, 0.5819, 0.3914], ["O", 0.9067, 0.237, 0.3438], ["O", 0.2644, 0.2285, 0.6145], ["O", 0.4668, 0.7857, 0.7779], ["O", 0.0284, 0.0386, 0.643], ["O", 0.5161, 0.3998, 0.8741], ["O", 0.7677, 0.246, 0.2667], ["Al", 0.9845, 0.2924, 0.4031], ["O", 0.6043, 0.5291, 0.4639], ["Ga", 0.6755, 0.0043, 0.2572], ["O", 0.9524, 0.6599, 0.7459], ["Ga", 0.3116, 0.4839, 0.56], ["O", 0.5644, 0.5776, 0.3288], ["Al", 0.4834, 0.9215, 0.5395], ["O", 0.5034, 0.5507, 0.2234], ["O", 0.8341, 0.814, 0.715], ["Ga", 0.6812, 0.7761, 0.6841], ["Ga", 0.3466, 0.7682, 0.4333], ["Ga", 0.2477, 0.3281, 0.6656], ["O", 0.0203, 0.5806, 0.5337], ["O", 0.3542, 0.9133, 0.3105], ["O", 0.3794, 0.0342, 0.8891], ["O", 0.009, 0.0578, 0.7865], ["O", 0.3744, 0.6468, 0.4061], ["O", 0.3219, 0.6604, 0.2339], ["Al", 0.4778, 0.1639, 0.5138], ["Ga", 0.4181, 0.6652, 0.7274], ["O", 0.3975, 0.3182, 0.3171], ["O", 0.3994, 0.2483, 0.477], ["Ga", 0.7445, 0.8211, 0.4647], ["Ga", 0.6019, 0.2038, 0.6761], ["Ga", 0.9029, 0.8035, 0.3375], ["Ga", 0.8715, 0.8899, 0.782], ["O", 0.6356, 0.4205, 0.3861], ["Ga", 0.4764, 0.9009, 0.6525], ["O", 0.8672, 0.1533, 0.7183], ["O", 0.8584, 0.1054, 0.2454], ["Al", 0.8191, 0.5073, 0.3862], ["O", 0.0993, 0.0273, 0.4475], ["O", 0.2757, 0.4223, 0.4935], ["Al", 0.3142, 0.0079, 0.7072], ["Ga", 0.1169, 0.7306, 0.3587], ["O", 0.886, 0.9391, 0.3642], ["Al", 0.0914, 0.9458, 0.6622], ["O", 0.311, 0.0841, 0.2673], ["Ga", 0.8728, 0.3055, 0.6968], ["O", 0.0517, 0.3905, 0.2539], ["Al", 0.2786, 0.9671, 0.5742], ["Ga", 0.7162, 0.9112, 0.3716], ["O", 0.8762, 0.5546, 0.247], ["Ga", 0.6223, 0.6252, 0.561], ["O", 0.6444, 0.7578, 0.5211], ["Ga", 0.4388, 0.6072, 0.3502], ["O", 0.8291, 0.2403, 0.8164], ["O", 0.7045, 0.1819, 0.4186], ["O", 0.9962, 0.789, 0.6435], ["O", 0.3324, 0.4688, 0.8183], ["O", 0.4891, 0.9289, 0.4085], ["Ga", 0.2492, 0.4965, 0.4369], ["O", 0.9626, 0.1572, 0.4366], ["Ga", 0.7394, 0.8961, 0.5726], ["O", 0.6219, 0.9452, 0.5675], ["H", 0.9558, 0.5641, 0.2363], ["H", 0.7239, 0.8307, 0.2477], ["H", 0.8371, 0.7351, 0.2519], ["H", 0.901, 0.0579, 0.2409], ["H", 0.3313, 0.8753, 0.8749], ["H", 0.0773, 0.817, 0.8581], ["H", 0.4483, 0.0833, 0.9126], ["H", 0.5363, 0.4728, 0.8951]]}, "definitions": "The barrier for holes is the channel's valence edge less the insulator's, and that for electrons is the insulator's conduction edge less the channel's. By our own rule, the glass's valence edge passes over one filled level for every 20 anions, which in oxides usually puts it 0.2 to 0.7 eV under the highest, and with nitrogen can put it further. Its conduction edge passes over up to as many empty levels that are spread over fewer than ten atoms.", "run_times": ["r²SCAN and HSE06 on the channel in our DFT code, 2 runs (3 to 12 atoms): 17 to 235 s each on 16 vCPUs (AMD EPYC, Intel Xeon).", "melt, quench and vibrations of the glass with PET-MAD, 6 runs (125 atoms): 2,249 to 2,821 s each on 4 vCPUs (AMD EPYC).", "r²SCAN relaxation of the glass in our DFT code, 6 runs (125 atoms): 115 to 425 s each on 16 vCPUs (AMD EPYC, Intel Xeon).", "levels of the glass in our DFT code, once with HSE06 and twice with dielectric-dependent PBE0, 6 runs (125 atoms): 427 to 849 s each on 16 vCPUs (AMD EPYC, Intel Xeon).", "melt and quench of the film with PET-MAD, 16 runs (187 atoms): 1,332 to 4,235 s each on 4 vCPUs (AMD EPYC, Intel Xeon).", "relaxation of the sheet on the film with PET-MAD and D3, 16 runs (223 atoms): 534 to 2,017 s each on 4 vCPUs (AMD EPYC).", "r²SCAN+rVV10 relaxation of the stack in our DFT code, 16 runs (223 atoms): 117 to 391 s each on 16 vCPUs (AMD EPYC, Intel Xeon)."]}